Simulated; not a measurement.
{"formula": "ZrV2", "space_group": "P6_3/mmc", "property": "magnetic ground state among collinear orders", "method": {"name": "r²SCAN", "program": "dft", "known_error": "On metals of V to Ni other than oxides and halides in our tests, it told rightly whether a magnet has a net moment or is an antiferromagnet in 82 of 96, made strong magnets' net moments 14% too large on average, and gave moments to 13 of 22 that have no magnetic order."}, "notes": ["The moments are spins alone, and a site's is that within a sphere whose radius is about 0.4 of its atom's shortest bond.", "A label such as V1 counts that element's sites, in the structure's order.", "Moments that are too large can reverse the polarisation's sign, as they do in iron.", "In our tests r²SCAN made most magnetic metals' net moments too large, a few by over half. A weak moment can be several times too large, and even a large one may not be real."], "caution": "Some of these results are doubtful; see the notes after them.", "values": {"magnetic_order": "ferrimagnetic", "kind_of_order_is_decided_in_this_method": false, "net_moment_μB_per_formula_unit": 1.01, "magnetisation_T": 0.23, "site_moments_μB": {"V1": -1.4, "V2": 0.95}, "spin_polarisation_at_fermi_level_percent": -16, "list_of_orders": [{"order": "the ground state's order (spins opposed in none of the V2–V2 pairs at 2.60 Å, none at 2.61 Å, all of the V1–V2 pairs at 2.64 Å and none of the V2–V2 pairs at 4.60 Å)", "energy_meV_per_magnetic_atom": 0}, {"order": "spins opposed in 2/3 of the V2–V2 pairs at 2.60 Å, none at 2.61 Å, all of the V1–V2 pairs at 2.64 Å and none of the V2–V2 pairs at 4.60 Å", "energy_meV_per_magnetic_atom": 16.6}, {"order": "spins opposed in 2/3 of the V2–V2 pairs at 2.60 Å, 2/3 at 2.61 Å, 2/3 of the V1–V2 pairs at 2.64 Å and 2/3 of the V2–V2 pairs at 4.60 Å", "energy_meV_per_magnetic_atom": 17.6}]}, "structure": {"cell": {"a": 5.211, "c": 8.687}, "sites": [["Zr", "4f", "1/3", "2/3", 0.0649], ["V", "2a", 0, 0, 0], ["V", "6h", 0.8328, 0.6656, 0.25]], "relaxed_in": "r²SCAN", "starting_structure": "a calculated one from the Materials Project"}, "ground_state": {"method": "r²SCAN", "program": "dft", "energy_above_hull_meV_per_atom": 48}, "notes_on_the_results": {"notes": ["By their coarse meshes of k-points, the list's energies can be several meV off.", "The polarisation is averaged over about 0.1 eV, and is negative since it favours the minority spin.", "The magnetic order is undecided, since the lowest states are too close to rank with confidence. One of them has opposed spins and no net moment, and the values are for another. Spins are parallel out to 2.61 Å, and opposed in all of the V1–V2 pairs at 2.64 Å.", "This is the lowest state found from 25 collinear starts. The list's distances and energies, per V, are from rougher runs with fewer k-points, on the structure relaxed from parallel spins. Some spins of a parallel start turned over by themselves, so there is no relaxed parallel state to compare with. The list leaves out further states, from +20 up."]}}